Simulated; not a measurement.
{"formula": "Nd2Zr2O7", "space_group": "Fd-3m", "property": "the optical frequencies, with the atoms that move in each", "method": {"name": "lattice dynamics at Γ, starting from the crystal as relaxed in rev-vdW-DF2", "program": "VASP 6.6.1", "run_in": "rev-vdW-DF2", "as_run": ["VASP calculated the vibrations at Γ from displacements in rev-vdW-DF2, for the relaxed crystal."], "in_general": "The harmonic frequencies at the zone centre of the primitive cell are calculated in the ground state's own method and magnetic order, for a metal or an insulator. They leave out the longitudinal shift, anharmonicity and the rest of the zone, so they can't show that a crystal is stable. Against 15 or more crystals' measurements, r²SCAN's and HSE06's highest frequency was typically 2 or 3% off, more if soft. Our DFT code gives the force constants, or VASP the forces on displaced atoms, from which our own scripts take them. The scripts impose the crystal's symmetry and the acoustic sum rule, and find the modes.", "caveats": ["Our PAW files hold the 4f electrons of Nd in the core, as those of a trivalent ion, so its 4f moments and levels are left out unless a method treats that shell by name."]}, "notes": ["VASP calculated the vibrations at Γ from displacements in rev-vdW-DF2, for the relaxed crystal."], "structure": {"origin_choice": 2, "cell": {"a": 10.707}, "sites": [["Nd", "16c", 0, 0, 0], ["Zr", "16d", 0.5, 0.5, 0.5], ["O", "8a", 0.125, 0.125, 0.125], ["O", "48f", 0.4151, 0.125, 0.125]], "relaxed_in": "rev-vdW-DF2", "starting_structure": "a measured one from the Crystallography Open Database"}, "values": {"lowest_optical_vibration_at_Γ_in_cm⁻¹": 48, "highest_vibration_at_Γ_without_the_longitudinal_shift_in_cm⁻¹": 738}, "notes_on_the_results": {"notes": ["Optical vibrations at Γ in cm⁻¹, each with the element that has the largest share of its kinetic energy: 48 (×3, 99% Nd), 86 (×2, 88% Nd), 91 (×3, 48% Zr), 121 (×3, 82% Nd), 128 (×3, 94% Zr), 130 (×2, 65% O), 187 (×3, 47% Zr), 209 (×3, 93% O), 235 (77% Nd), 246 (×3, 100% O), 283 (×3, 97% O), 285 (92% Zr), 303 (×3, 100% O), 322 (×2, 100% O), 324 (×3, 51% Zr), 350 (84% O), 381 (×2, 60% Zr), 383 (×3, 90% O), 403 (×3, 100% O), 478 (100% O), 491 (×3, 91% O), 521 (×3, 100% O), 553 (×3, 100% O), 559 (×3, 98% O), 738 (×3, 100% O). In a polar crystal these are the transverse frequencies.", "Each element's frequency in cm⁻¹, if one of its atoms moved in every primitive cell, all in step, with the other atoms held, as a root mean square over sites and directions: Nd 137, Zr 232 and O 422. The root mean square of all the frequencies at Γ, with the three acoustic ones as zero, is 356 cm⁻¹."]}, "run_times": {"this_calculation": ["VASP, rev-vdW-DF2 forces in one displaced cell for Γ phonons, 6 runs (22 atoms, 3×3×3 k-mesh): 2.5 to 4.3 min each on 16 vCPUs, summing to 21 min."]}}